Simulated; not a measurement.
{"material": "amorphous Hf₅₂Y₄₈ oxide", "nominal_atomic_percent": {"Hf": 18.84, "O": 63.77, "Y": 17.39}, "how_its_cells_were_made": "The learned potential PET-MAD-S 1.6 cooled 6 melts of about 101 atoms (starting temperature 4200 to 4500 K) at 92 to 290 K/ps, with its pressure corrected to DFT's, to 45% of their starting temperature, and then to 300 K in a few ps. VASP, in r²SCAN+rVV10 without spin, then relaxed each glass's atoms and volume at 0 K. Springs kept the hot anions from pairing. So fast a quench leaves more disorder than a real glass has, and the composition may really crystallise or unmix.", "cell": "Number 1 of 6. One cell's values scatter about the glass's.", "atoms_in_the_cell": {"Hf": 19, "O": 65, "Y": 18}, "structure": {"method": "A learned potential's quench, last relaxed in r²SCAN+rVV10 by our DFT code.", "cubic_cell_side_angstrom": 10.988, "positions_angstrom": {"Hf": [[7.54, 2.66, 3.62], [8.05, 6.19, 4.6], [5.65, 0.67, 1.74], [6.09, 7.36, 7.56], [7.61, 5.78, 9.74], [10.92, 4.22, 2.35], [2.01, 10.98, 6.38], [8.85, 6.52, 1.51], [0.32, 9.58, 1.36], [2.45, 2.88, 7.62], [5.72, 4.89, 1.92], [10.43, 3.98, 5.96], [6.17, 2.81, 10.52], [4.48, 0.34, 9.03], [10.23, 0.91, 8.08], [7.77, 10.13, 6.61], [3.73, 8.56, 6.02], [2.56, 1.54, 0.44], [9.17, 1.47, 0.8]], "O": [[6.12, 1.12, 3.64], [10.13, 7.97, 2.06], [1.41, 0.23, 1.4], [6.5, 5.32, 7.94], [4.2, 4.6, 3.31], [10.28, 1.86, 10.13], [1.7, 0.87, 4.44], [0.79, 10.64, 8.07], [3.13, 6.43, 5.32], [7.43, 9.85, 4.65], [5.91, 7.09, 9.69], [6.27, 2.84, 1.75], [6.27, 6.6, 5.52], [1.71, 5.37, 9.76], [7.12, 4.71, 3.42], [3.59, 4.54, 7.66], [3.65, 1.45, 2.27], [9.67, 5.63, 3.31], [3.5, 1.16, 7.37], [9.53, 10.46, 0.78], [7.36, 5.34, 0.74], [3.12, 7.55, 10.51], [5.71, 9.03, 6.48], [9.6, 2.86, 7.64], [9.42, 5.69, 8.89], [8.76, 0.95, 2.89], [7.75, 3.69, 9.68], [1.72, 9.08, 5.46], [9.01, 2.72, 4.99], [6.79, 0.8, 6.86], [7.33, 1.13, 0.18], [9.58, 0.07, 6.22], [5.76, 9.94, 9.66], [5.6, 2.2, 8.72], [4.04, 7.17, 7.63], [2.27, 2.47, 9.57], [9.27, 7.77, 5.15], [6.88, 9.83, 1.53], [9.24, 3.15, 1.93], [3.33, 9.77, 7.66], [0.23, 5.92, 5.71], [1.32, 5.76, 2.55], [0.84, 1.76, 6.69], [3.81, 10.61, 5.21], [8.7, 10.76, 8.63], [8.4, 7.52, 10.79], [0.83, 4.17, 7.51], [3.44, 3.0, 5.58], [0.43, 3.37, 4.19], [3.98, 8.43, 4.01], [0.75, 7.63, 7.92], [4.48, 9.98, 1.95], [10.38, 5.31, 0.6], [1.41, 3.02, 1.5], [4.95, 4.38, 0.02], [10.81, 10.01, 3.43], [7.92, 8.28, 7.82], [1.8, 8.37, 2.28], [2.97, 10.75, 10.21], [0.43, 8.57, 10.69], [7.64, 7.43, 2.92], [6.31, 3.2, 5.43], [8.75, 5.12, 6.19], [5.04, 6.88, 1.86], [4.67, 1.36, 10.95]], "Y": [[5.93, 8.76, 3.42], [7.92, 9.64, 10.29], [1.86, 9.06, 9.13], [8.71, 9.65, 2.94], [5.1, 1.31, 5.64], [10.79, 4.08, 9.56], [9.79, 7.11, 7.27], [4.86, 8.55, 0.23], [10.47, 1.05, 4.45], [3.22, 6.62, 3.14], [2.58, 2.83, 3.59], [3.96, 5.68, 9.53], [7.44, 3.18, 7.39], [2.7, 10.26, 3.27], [1.19, 6.68, 0.43], [1.91, 6.06, 7.13], [4.76, 4.81, 5.67], [0.21, 7.57, 4.09]]}}, "density": {"method": "The volume that VASP's r²SCAN+rVV10 gave after the learned potential's quench.", "known_error": "It was 4% from the measured density (root mean square) in 45 oxide glasses and dense films.", "g_per_cm3": 7.55}, "thermal_conductivity": {"method": "Calculated by the harmonic theory of Allen and Feldman, in r²SCAN+rVV10 without spin, by our plane-wave PAW DFT code. That relaxed the cell's atoms again at its volume, to 0.003 eV/Å, and found its force constants by perturbation theory, at 500 eV and Γ. They were interpolated to 4×4×4 wavevectors, with the long-ranged forces of the Born charges. A mode's diffusivity sums its couplings to the others by the heat flux, and we gave that sum's delta function a Gaussian's standard deviation of 1 meV, which is four spacings of the lower half of the modes. The modes have Bose–Einstein statistics, and the structure is frozen at every temperature. Anharmonicity, the long free paths of sound waves, any electrons' heat and a film's interfaces are left out.", "known_error": "It usually reads low, and it failed its check on films. For about 55 bulk oxide glasses at room temperature, it gave a median 0.8 of the measured value, and 0.65 to 1.1 for eight in ten. About a quarter of those were measured as diffusivities, which we multiplied by our own heat capacities. For 19 oxide and nitride films the median was 0.8 too, but that range was 0.5 to 1.6, and it predicted the changes between one laboratory's films no better than assuming none. In–Zn and In–Ga–Zn oxides read 0.45 to 0.75, and no oxide of Hf or Zr could be checked. Other temperatures are nearly unchecked, and the cold values can be much lower still, as Si₃N₄'s was at 100 K.", "at_300_k_w_per_m_k": 0.882, "along_x_y_and_z_at_300_k_w_per_m_k": [0.89, 0.905, 0.851], "by_temperature_w_per_m_k": {"100 K": 0.449, "150 K": 0.619, "200 K": 0.74, "250 K": 0.824, "300 K": 0.882, "400 K": 0.952, "500 K": 0.99, "600 K": 1.01}}, "dielectric_response": {"method": "Perturbation theory in r²SCAN+rVV10 by our DFT code, on a shifted 2×2×2 mesh, with the ions' part from the harmonic modes at Γ. One soft mode can dominate that part in a cell.", "known_error": "These weren't themselves checked against measurements. In 356 oxide cells both constants were a median 2% above those of a method in VASP, whose static constant erred by about 25% against measured oxides. That one was 1.6 to 1.8 times too high for five of nine films with much La or Zr, and only 0.4 to 0.6 of the four highest measured constants, those of Nb₂O₅, SrTa₂O₆, LaLuO₃ and a bismuth borate.", "electronic_dielectric_constant": 4.23, "static_dielectric_constant": 22.2, "mean_born_charges_e": {"Hf": 4.9, "O": -2.5, "Y": 3.85}}, "notes_on_the_results": {"remarks": ["1 of the 6 melts showed Bragg peaks at first, and ended amorphous only when cooled again, faster."]}, "run_times": ["r²SCAN+rVV10 relaxation, perturbation theory with a field and Allen–Feldman sums in our DFT code (102 atoms): 913 s on 16 vCPUs (AMD EPYC)."]}